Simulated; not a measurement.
{"formula": "TeSeBr", "space_group": "Cmcm", "property": "orbital make-up of the electronic states", "method": {"name": "r²SCAN+rVV10, with Löwdin's projections of the states", "program": "our DFT code", "known_error": "In our tests on 61 crystals, our DFT code and VASP agreed within 0.05 eV on a centre and 1 point on a share nine times in ten, but another choice of orbitals often changes a share by 10 to 60% of itself, and typically moves a centre by 0.1 eV, or by 0.3 for an early metal's d and 0.7 for a metal's p."}, "notes": ["Our DFT code projects the states on free atoms' orbitals, made orthogonal by Löwdin's method, and our own script averages over energy, so counts and shares are approximate.", "A shell's centre is the mean energy of the middle 80% of its filled states, over all its element's atoms, and its marks are the means around their 10% and 90% points. Its count includes its share of the bonds, so a formally empty shell has one too.", "Energies are from the Fermi level, and states are counted down to −17 eV. A shell may have gaps between its marks, so its centre is a mean and needn't be a level. Weight in a distant band can pull a mark far out, and the centre too.", "Densities of states are of both spins, and are converged to about 5%, except beside narrow peaks and in dips. Those at the Fermi level are averaged over about 0.1 eV, so beside a steep edge they take in its tail.", "The rest of the states lies in shells that aren't named, such as most elements' outer s, or in no orbital, as between the atoms.", "These states are calculated without spin–orbit coupling, which would split Br 4p, Se 4p and Te 5p."], "caution": "The crystal's structure or ground state is in some doubt; see the notes after the results.", "values": {"filled_shells": {"Te 5s": {"electrons_per_atom": 2.0, "centre_eV": -11.39, "lower_mark_eV": -15.0, "upper_mark_eV": -4.4}, "Te 5p": {"electrons_per_atom": 3.4, "centre_eV": null, "lower_mark_eV": null, "upper_mark_eV": -0.9}, "Se 4p": {"electrons_per_atom": 4.3, "centre_eV": -3.18, "lower_mark_eV": -6.4, "upper_mark_eV": -1.2}, "Br 4p": {"electrons_per_atom": 5.3, "centre_eV": -2.73, "lower_mark_eV": -5.1, "upper_mark_eV": -1.3}}, "states_at_the_fermi_level_per_eV_per_atom": 0.25, "mean_states_per_eV_per_atom_in_ranges_from_the_fermi_level": {"−1.5 to 0 eV": 0.51, "−0.3 to 0 eV": 0.26, "0 to 0.3 eV": 0.22, "0 to 1.5 eV": 0.26}, "shares_at_the_fermi_level_percent": {"Te 5p": 53, "Se 4p": 34, "Br 4p": 9, "Te 5s": 1, "the rest": 2}, "states_at_the_fermi_level_per_eV_per_atom_of_its_element": {"Te 5s": 0.006, "Te 5p": 0.4, "Se 4p": 0.26, "Br 4p": 0.071}}, "structure": {"cell": {"a": 3.844, "b": 14.682, "c": 6.594}, "sites": [["Te", "4c", 0, 0.1897, 0.25], ["Se", "4c", 0, 0.8165, 0.25], ["Br", "4c", 0, 0.5459, 0.25]], "relaxed_in": "r²SCAN+rVV10", "starting_structure": "a calculated one from the Alexandria database"}, "ground_state": {"method": "r²SCAN+rVV10", "program": "our DFT code", "energy_above_hull_meV_per_atom": 53, "magnetic_order": "none"}, "notes_on_the_results": {"notes": ["Part of Te 5p lies far down, among the s bands, which pull its lower mark down to −9.0 eV, and can pull its centre too, which comes out at −4.11 eV, so neither is given as a value.", "Within 1.5 eV of the Fermi level the density of states, per eV and atom and averaged over about 0.1 eV, is highest (1.16) at −1.40 eV. Within 1.5 eV of the Fermi level it is lowest (0.16) at +0.50 eV.", "The remaining notes are on the crystal's structure and ground state.", "The crystal's relaxation moved far from the starting structure.", "Another structure of this formula, one from Alexandria in space group P-1, lies 30 meV per atom below the crystal."]}, "run_times": {"this_property": ["Our DFT code, r²SCAN+rVV10 single point with density of states (6 atoms, 600 k-points, 3,240-point k-mesh for the density of states): 36 s on 16 vCPUs (Intel Xeon)."]}}